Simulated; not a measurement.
{"formula": "Ca2BiMnO6", "space_group": "P2_1/m", "property": "effective masses", "method": {"name": "r²SCAN+U without spin–orbit coupling or phonons, as the bare bands' conductivity masses, averaged over each edge's carriers at 300 K", "program": "The DFT code and BoltzTraP2 26.3.1", "known_error": "We have no test on magnets, whose masses depend strongly on the functional and the U."}, "notes": ["A carrier's mass is the harmonic mean over directions.", "The distance to the next band is the least at one k-point, among the states within 0.1 eV of the edge.", "The moments are held in their order, which a real crystal may have lost at 300 K. Another order, even of nearly the same energy, can halve or double a heavy mass.", "These masses can depend strongly on the U, and with the same U two codes differed by a quarter in one of our tests. Real carriers in such a crystal may hop as small polarons, which are left out.", "The remaining notes are on the crystal's structure and ground state.", "In our tests on oxides, the gap in r²SCAN with a U missed measured ones by 0.5 eV on average, and was about as often too wide as too narrow.", "r²SCAN+U can choose the wrong magnetic order, or give one to a crystal that really has none."], "caution": "Some of these results are doubtful; see the notes after them.", "values": {"electron_mass_mₑ": 1.4, "electron_masses_by_direction_mₑ": {"along b": 0.56, "at 2° from the normal to the ab plane": 3.1, "at 2° from a": 13}, "electron_density_of_states_mass_mₑ": 2.3, "effective_density_of_conduction_states_at_300_K_per_cm3": 8.5e+19, "distance_to_the_next_conduction_band_of_its_spin_eV": 0.67, "hole_mass_mₑ": 2.8, "hole_masses_by_direction_mₑ": {"along c": 1.4, "along b": 3.0, "normal to the bc plane": 22}, "hole_density_of_states_mass_mₑ": 3.0, "effective_density_of_valence_states_at_300_K_per_cm3": 1.3e+20, "distance_to_the_next_valence_band_of_its_spin_eV": 0.21}, "structure": {"cell": {"a": 5.609, "b": 7.827, "c": 5.704, "beta": 93.8}, "sites": [["Ca", "2e", 0.0136, 0.25, 0.5383], ["Ca", "2e", 0.5236, 0.25, 0.0679], ["Bi", "2a", 0, 0, 0], ["Mn", "2d", 0.5, 0, 0.5], ["O", "2e", 0.1203, 0.25, 0.9464], ["O", "2e", 0.4133, 0.25, 0.4583], ["O", "4f", 0.1843, 0.5566, 0.709], ["O", "4f", 0.3179, 0.5523, 0.2074]], "relaxed_in": "r²SCAN+U (U = 1.7 eV on Mn)", "starting_structure": "a calculated one from the Open Quantum Materials Database"}, "ground_state": {"method": "r²SCAN+U", "program": "dft", "energy_above_hull_meV_per_atom": 87, "magnetic_order": "antiferromagnetic"}, "notes_on_the_results": {"notes": ["The gap of these bands, 0.54 eV, is well under HSE06's, 1.60, but HSE06 can overstate the gaps of such compounds, so either may be the nearer.", "The real crystal may be a metal, without these band edges.", "The magnetic cell is twice as large as the crystal's primitive cell. That folds the bands, so the next band can be the same one, brought from another wavevector.", "The remaining notes are on the crystal's structure and ground state.", "Another structure of this formula, one from OQMD in space group Cmc2_1, lies 42 meV per atom below the crystal.", "The ground state's band edges weren't searched for again with spin–orbit coupling, so its gap with that may be too wide."]}, "run_times": {"this_property": ["r²SCAN+U single point with band energies, 5 runs (40 atoms, 84 k-points, spin-polarised): from 75 s (bands at 38 k-points) to 5.2 min (bands at 320 k-points) on 16 vCPUs (AMD EPYC), summing to 18 min.", "BoltzTraP2, band interpolation and Boltzmann transport (40 atoms, 6 bands, 467 irreducible k-points): 5 s on 4 vCPUs (AMD EPYC).", "Together these used 4.8 vCPU-hours."]}}